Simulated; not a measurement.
{"formula": "Ba2BiAlO6", "space_group": "Fm-3m", "property": "Bader charges", "method": {"name": "r²SCAN, with Bader's analysis of the density", "program": "our DFT code", "known_error": "In our tests on over 100 crystals, our DFT code's and VASP's mean charges of an element differed by 0.01 e in the median, and by about 0.3 e at most, in perchlorates, where our DFT code's match a calculation with all the electrons."}, "notes": ["A Bader charge is not an oxidation state: in a salt it's usually smaller, and in an alloy it also counts how the atoms share the space.", "Our own script averages the atoms' charges, and gives any maximum of the density on a bond between two like atoms of a non-metal or metalloid to those atoms.", "The values leave out spin–orbit coupling."], "caution": "The crystal's structure or ground state is in some doubt; see the notes after the results.", "structure": {"cell": {"a": 8.128}, "sites": [["Ba", "8c", 0.25, 0.25, 0.25], ["Bi", "4a", 0, 0, 0], ["Al", "4b", 0.5, 0.5, 0.5], ["O", "24e", 0.2597, 0, 0]], "relaxed_in": "r²SCAN", "starting_structure": "a calculated one from the Alexandria database"}, "values": {"mean_charges_e": {"Ba": 1.58, "Bi": 2.59, "Al": 2.59, "O": -1.39}, "mean_basin_volumes_Å3": {"Ba": 20.9, "Bi": 11.9, "Al": 3.4, "O": 12.9}}, "ground_state": {"method": "r²SCAN", "program": "our DFT code", "energy_above_hull_meV_per_atom": 27, "magnetic_order": "none"}, "notes_on_the_results": {"notes": ["The remaining notes are on the crystal's structure and ground state.", "In r²SCAN, a gap as narrow as this crystal's is often half the real one, or less."]}, "run_times": {"this_property": ["Our DFT code, r²SCAN single point with Bader charges (10 atoms, 7×7×7 k-mesh): 7 s on 4 vCPUs (AMD EPYC)."]}}